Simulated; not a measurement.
{"formula": "Co3(C2O4)(SeO3)2", "space_group": "C2/m", "property": "orbital make-up of the electronic states", "method": {"name": "r²SCAN+U (U = 2.3 eV on Co), with Löwdin's projections of the states", "program": "our DFT code", "known_error": "In our tests on eleven compounds of Cr to Ni, VASP's U, which acts on other orbitals than our DFT code's, gave the d states 1 to 9 points more of the valence edge, in one made the lowest empty state another band's, and moved the d states' centre up by up to 0.4 eV and the anion's p down by up to 0.6 in the five where those were compared, while another choice of orbitals often changes a share by 10 to 60% of itself."}, "notes": ["Our DFT code projects the states on free atoms' orbitals, made orthogonal by Löwdin's method, and our own script averages over energy, so counts and shares are approximate.", "A shell's centre is the mean energy of the middle 80% of its filled states, over all its element's atoms, and its marks are the means around their 10% and 90% points. Its count includes its share of the bonds, so a formally empty shell has one too.", "Energies are from the valence-band top, and states are counted down to −12 eV. A shell may have gaps between its marks, so its centre is a mean and needn't be a level. Weight in a distant band can pull a mark far out, and the centre too.", "The U lowers the filled states of the shell that it acts on and raises the empty ones, so these figures depend on its size.", "The shares of the highest filled and the lowest empty state are means over any states that are degenerate with them. Those within 0.3 eV can differ, since a flatter band nearby can outweigh that state.", "The rest of the states lies in shells that aren't named, such as most elements' outer s, or in no orbital, as between the atoms. Most metals' empty p shells aren't projected on, so their neighbours' counts and shares take in part of that weight.", "These states are calculated without spin–orbit coupling, which would split Se 4p.", "The remaining notes are on the crystal's structure and ground state.", "In our tests on oxides, the gap in r²SCAN with a U missed measured ones by 0.5 eV on average, and was about as often too wide as too narrow.", "r²SCAN+U can choose the wrong magnetic order, or give one to a crystal that really has none."], "caution": "Some of these results are doubtful; see the notes after them.", "values": {"filled_shells": {"Co 3d": {"electrons_per_atom": 7.2, "centre_eV": -2.49, "lower_mark_eV": -5.3, "upper_mark_eV": -0.4}, "C 2p": {"electrons_per_atom": 1.9, "centre_eV": -7.3, "lower_mark_eV": -11.6, "upper_mark_eV": -3.5}, "Se 4p": {"electrons_per_atom": 2.1, "centre_eV": -5.41, "lower_mark_eV": -7.3, "upper_mark_eV": -1.7}, "O 2p": {"electrons_per_atom": 4.9, "centre_eV": -3.86, "lower_mark_eV": -7.6, "upper_mark_eV": -1.2}}, "shares_within_0.3_eV_of_the_valence_band_top_percent": {"Co 3d": 55, "O 2p": 40, "Se 4p": 2, "the rest": 3}, "shares_within_0.3_eV_of_the_conduction_band_bottom_percent": {"O 2p": 46, "C 2p": 39, "Se 4p": 6, "Co 3d": 3, "the rest": 7}, "shares_of_the_highest_filled_state_percent": {"O 2p": 51, "Co 3d": 42, "Se 4p": 4, "the rest": 3}, "shares_of_the_lowest_empty_state_percent": {"O 2p": 43, "C 2p": 32, "Se 4p": 14, "Co 3d": 2, "the rest": 9}}, "structure": {"cell": {"a": 9.212, "b": 6.532, "c": 7.818, "beta": 117.24}, "sites": [["Co", "2a", 0, 0, 0], ["Co", "4i", 0.3085, 0, 0.8186], ["C", "4i", 0.043, 0, 0.4345], ["Se", "4i", 0.3414, 0, 0.2575], ["O", "4i", 0.0508, 0, 0.7444], ["O", "4i", 0.1953, 0, 0.5161], ["O", "4i", 0.4418, 0, 0.1219], ["O", "8j", 0.197, 0.1882, 0.1527]], "relaxed_in": "r²SCAN+U (U = 2.3 eV on Co)", "starting_structure": "a calculated one from the Materials Project"}, "ground_state": {"method": "r²SCAN+U", "program": "our DFT code", "energy_above_hull_meV_per_atom": 102, "magnetic_order": "antiferromagnetic"}, "notes_on_the_results": {"notes": ["What a shell has below the lowest energy that is counted, as in the 2s bands of N, O and F, is left out, so its count can be short. That limit may run through a band here, so the marks and centres of C 2p may depend on it.", "The remaining notes are on the crystal's structure and ground state.", "The electrons with a U may settle in several states, and this is the lowest that a search found in this cell."]}, "run_times": {"this_property": ["Our DFT code, r²SCAN+U single point with density of states (34 atoms, 60 k-points, 480-point k-mesh for the density of states, spin-polarised): 3.1 min on 16 vCPUs (AMD EPYC)."]}}